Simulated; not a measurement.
{"formula": "La2AgO2", "space_group": "I4/mmm", "property": "Bader charges", "method": {"name": "r²SCAN, with Bader's analysis of the density", "program": "our DFT code", "known_error": "In our tests on over 100 crystals, our DFT code's and VASP's mean charges of an element differed by 0.01 e in the median, and by about 0.3 e at most, in perchlorates, where our DFT code's match a calculation with all the electrons."}, "notes": ["A Bader charge is not an oxidation state: in a salt it's usually smaller, and in an alloy it also counts how the atoms share the space.", "Our own script averages the atoms' charges, and gives any maximum of the density on a bond between two like atoms of a non-metal or metalloid to those atoms.", "Electrons between the atoms, as in an electride, count as an atom's unless the density has a maximum there."], "structure": {"cell": {"a": 4.131, "c": 12.884}, "sites": [["Ag", "2a", 0, 0, 0], ["La", "4e", 0, 0, 0.3423], ["O", "4d", 0, 0.5, 0.25]], "relaxed_in": "r²SCAN", "starting_structure": "a calculated one from the Alexandria database"}, "values": {"mean_charges_e": {"Ag": -1.13, "La": 1.93, "O": -1.36}, "mean_basin_volumes_Å3": {"Ag": 38.5, "La": 21.5, "O": 14.2}}, "ground_state": {"method": "r²SCAN", "program": "our DFT code", "energy_above_hull_meV_per_atom": 0, "magnetic_order": "none"}, "run_times": {"this_property": ["Our DFT code, r²SCAN single point with Bader charges (5 atoms, 800 k-points): 11 s on 4 vCPUs (AMD EPYC)."]}}